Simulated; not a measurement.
{"formula": "Cu8ZnAl4", "space_group": "Pmm2", "property": "orbital make-up of the electronic states", "method": {"name": "r²SCAN, with Löwdin's projections of the states", "program": "our DFT code", "known_error": "In our tests on 61 crystals, our DFT code and VASP agreed within 0.05 eV on a centre and 1 point on a share nine times in ten, but another choice of orbitals often changes a share by 10 to 60% of itself, and typically moves a centre by 0.1 eV, or by 0.3 for an early metal's d and 0.7 for a metal's p."}, "notes": ["Our DFT code projects the states on free atoms' orbitals, made orthogonal by Löwdin's method, and our own script averages over energy, so counts and shares are approximate.", "A shell's centre is the mean energy of the middle 80% of its filled states, over all its element's atoms, and its marks are the means around their 10% and 90% points. Its count includes its share of the bonds, so a formally empty shell has one too.", "In our tests against measurement (in arXiv:1505.05245 and arXiv:2007.11150), r²SCAN put the d states of Zn and Cd 1.6 to 3.2 eV too high.", "Energies are from the Fermi level, and states are counted down to −12 eV, or −17 for Zn 3d and Al 3p. A shell may have gaps between its marks, so its centre is a mean and needn't be a level. Weight in a distant band can pull a mark far out, and the centre too.", "Densities of states are of both spins, and are converged to about 5%, except beside narrow peaks and in dips. Those at the Fermi level are averaged over about 0.1 eV, so beside a steep edge they take in its tail."], "caution": "Some of these results are doubtful; see the notes after them.", "values": {"filled_shells": {"Cu 3d": {"electrons_per_atom": 9.8, "centre_eV": -3.71, "lower_mark_eV": -5.1, "upper_mark_eV": -2.4}, "Zn 3d": {"electrons_per_atom": 10.0, "centre_eV": -7.67, "lower_mark_eV": -8.0, "upper_mark_eV": -7.2}, "Al 3p": {"electrons_per_atom": 2.7, "centre_eV": -4.28, "lower_mark_eV": -8.2, "upper_mark_eV": -0.8}}, "states_at_the_fermi_level_per_eV_per_atom": 0.23, "mean_states_per_eV_per_atom_in_ranges_from_the_fermi_level": {"−1.5 to 0 eV": 0.3, "−0.3 to 0 eV": 0.24, "0 to 0.3 eV": 0.22, "0 to 1.5 eV": 0.24}, "shares_at_the_fermi_level_percent": {"Al 3p": 39, "Cu 3d": 18, "the rest": 43}, "states_at_the_fermi_level_per_eV_per_atom_of_its_element": {"Cu 3d": 0.068, "Zn 3d": 0.008, "Al 3p": 0.29}}, "structure": {"cell": {"a": 2.822, "b": 4.084, "c": 14.616}, "sites": [["Cu", "1a", 0, 0, 0], ["Cu", "1a", 0, 0, 0.2884], ["Cu", "1b", 0, 0.5, 0.1057], ["Cu", "1b", 0, 0.5, 0.706], ["Cu", "1c", 0.5, 0, 0.428], ["Cu", "1c", 0.5, 0, 0.7024], ["Cu", "1d", 0.5, 0.5, 0.255], ["Cu", "1d", 0.5, 0.5, 0.5566], ["Zn", "1a", 0, 0, 0.8373], ["Al", "1a", 0, 0, 0.5674], ["Al", "1b", 0, 0.5, 0.4047], ["Al", "1c", 0.5, 0, 0.1447], ["Al", "1d", 0.5, 0.5, 0.9521]], "relaxed_in": "r²SCAN", "starting_structure": "a calculated one from the Alexandria database"}, "ground_state": {"method": "r²SCAN", "program": "our DFT code", "energy_above_hull_meV_per_atom": 97, "magnetic_order": "none"}, "notes_on_the_results": {"notes": ["Within 1.5 eV of the Fermi level the density of states, per eV and atom and averaged over about 0.1 eV, is highest (0.40) at the lower end of that range. Within 1.5 eV of the Fermi level it is lowest (0.20) at +0.35 eV.", "The rest of the states lies in shells that aren't named, such as most elements' outer s, or in no orbital, as between the atoms. At the Fermi level it is so large that the named shells are a poor description. Most metals' empty p shells aren't projected on, so their neighbours' counts and shares take in part of that weight."]}, "run_times": {"this_property": ["Our DFT code, r²SCAN single point with density of states (13 atoms, 351 k-points, 1,840-point k-mesh for the density of states): 87 s on 16 vCPUs (Intel Xeon)."]}}